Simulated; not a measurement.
{"formula": "La5SbTe4", "space_group": "I4/mmm", "property": "band gap", "method": {"name": "HSE06, without phonons or spin–orbit coupling", "program": "dft", "known_error": "In our tests HSE06 closed several narrow gaps, of up to 0.3 eV, and an optical one of 0.75 eV. A zero can also be false where the real crystal has a lower symmetry."}, "notes": ["The calculation keeps the crystal's symmetry, so it could miss a gap that needs orbitals or charges to order, or atoms to pair."], "structure": {"cell": {"a": 4.575, "c": 32.423}, "sites": [["La", "2a", 0, 0, 0], ["La", "4e", 0, 0, 0.2011], ["La", "4e", 0, 0, 0.4014], ["Sb", "2b", 0, 0, 0.5], ["Te", "4e", 0, 0, 0.1006], ["Te", "4e", 0, 0, 0.3008]], "relaxed_in": "r²SCAN+rVV10", "starting_structure": "a calculated one from the Alexandria database"}, "values": {"band_gap_eV": 0.0, "band_gap_with_spin_orbit_eV": null}, "ground_state": {"method": "r²SCAN+rVV10", "program": "dft", "energy_above_hull_meV_per_atom": 6, "band_gap_eV": 0.0, "band_gap_with_spin_orbit_eV": 0.0, "magnetic_order": "none"}, "notes_on_the_results": {"notes": ["HSE06 with spin–orbit coupling wasn't run, since so plain a metal would have no gap with it either."]}, "run_times": {"this_property": ["HSE06 single point with band energies (10 atoms, 49 k-points, bands at 8 k-points): 34 s on 16 vCPUs (AMD EPYC)."]}}